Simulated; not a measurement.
{"formula": "BaIrSn2", "space_group": "Cmcm", "property": "electric field gradients and quadrupole couplings", "method": {"name": "r²SCAN", "program": "dft", "known_error": "These runs use's own PAW data, which differ from the ground state's."}, "notes": ["The gradients are for atoms at rest. Vzz is the tensor's principal value of largest size. A coupling is the size of eQVzz/h, for the isotope's tabulated quadrupole moment Q (Stone, IAEA, INDC(NDS)-0833, 2021).", "Spin–orbit coupling is left out, which can move the gradients at and beside Ir and Sn. In our tests it moved some heavy elements' by next to nothing, and Bi's in Bi₂Se₃ by over half."], "caution": "Some of these results are doubtful; see the notes after them.", "values": {"sites": {"Ba": {"Vzz_1e21_V_per_m2": -11.5, "asymmetry": 0.78, "isotope": "137Ba", "quadrupole_coupling_size_MHz": 65.9, "highest_NQR_line_MHz": 36.1}, "Ir": {"Vzz_1e21_V_per_m2": -10.1, "asymmetry": 0.96, "Vzz_axis": "along a", "isotope": "191Ir", "quadrupole_coupling_size_MHz": 199, "highest_NQR_line_MHz": 114}, "Sn": {"Vzz_1e21_V_per_m2": 9.93, "asymmetry": 0.44}}}, "structure": {"cell": {"a": 4.391, "b": 12.666, "c": 7.71}, "sites": [["Ba", "4c", 0, 0.0528, 0.25], ["Ir", "4c", 0, 0.7823, 0.25], ["Sn", "8f", 0, 0.3328, 0.0516]], "relaxed_in": "r²SCAN", "starting_structure": "a calculated one from the Alexandria database"}, "ground_state": {"method": "r²SCAN", "program": "dft", "energy_above_hull_meV_per_atom": 0, "magnetic_order": "none"}, "notes_on_the_results": {"notes": ["By Löwdin's projections in the DFT code, Ir's d orbitals hold 8.23 electrons, and dxy + dx²−y² − (dxz + dyz)/2 − dz² is +0.01, with z along the axis of Vzz. These counts move charge from anions to cations, so they compare only between sites with like neighbours, and to about 0.03 electron. A positive imbalance makes Vzz more positive, but uneven p orbitals, which aren't counted, often outweigh it.", "The gradient at Ir is less sure than the known error says.", "At Ba and Sn, a coarser mesh of k-points may change the gradient by up to a quarter, or by 0.04 × 10²¹ V/m² where it is small.", "Where the asymmetry is near 1, Vzz's sign and axis say little."]}, "run_times": {"this_property": ["r²SCAN single point with electric field gradients (8 atoms, 1,920 k-points): 2.6 min on 4 vCPUs (Intel Xeon).", "r²SCAN single point with electric field gradients on a coarser k-mesh as a check (8 atoms, 900 k-points): 65 s on 4 vCPUs (Intel Xeon).", "r²SCAN single point (8 atoms, 432 k-points): 33 s on 4 vCPUs (AMD EPYC).", "Together these used 17 vCPU-minutes."]}}